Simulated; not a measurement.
{"formula": "PtAuZn2", "space_group": "Pmmm", "property": "orbital make-up of the electronic states", "method": {"name": "r²SCAN, with Löwdin's projections of the states", "program": "our DFT code", "known_error": "In our tests on 61 crystals, our DFT code and VASP agreed within 0.05 eV on a centre and 1 point on a share nine times in ten, but another choice of orbitals often changes a share by 10 to 60% of itself, and typically moves a centre by 0.1 eV, or by 0.3 for an early metal's d and 0.7 for a metal's p."}, "notes": ["Our DFT code projects the states on free atoms' orbitals, made orthogonal by Löwdin's method, and our own script averages over energy, so counts and shares are approximate.", "A shell's centre is the mean energy of the middle 80% of its filled states, over all its element's atoms, and its marks are the means around their 10% and 90% points. Its count includes its share of the bonds, so a formally empty shell has one too.", "In our tests against measurement (in arXiv:1505.05245 and arXiv:2007.11150), r²SCAN put the d states of Zn and Cd 1.6 to 3.2 eV too high.", "Energies are from the Fermi level, and states are counted down to −12 eV, or −17 for Zn 3d. A shell may have gaps between its marks, so its centre is a mean and needn't be a level. Weight in a distant band can pull a mark far out, and the centre too.", "Densities of states are of both spins, and are converged to about 5%, except beside narrow peaks and in dips. Those at the Fermi level are averaged over about 0.1 eV, so beside a steep edge they take in its tail.", "These states are calculated without spin–orbit coupling, which would split Au 5d and Pt 5d."], "caution": "Some of these results are doubtful; see the notes after them.", "values": {"filled_shells": {"Pt 5d": {"electrons_per_atom": 9.3, "centre_eV": -3.67, "lower_mark_eV": -6.5, "upper_mark_eV": -2.1}, "Au 5d": {"electrons_per_atom": 9.7, "centre_eV": -5.37, "lower_mark_eV": -7.4, "upper_mark_eV": -3.5}, "Zn 3d": {"electrons_per_atom": 10.0, "centre_eV": -7.85, "lower_mark_eV": -8.3, "upper_mark_eV": -6.8}}, "states_at_the_fermi_level_per_eV_per_atom": 0.26, "mean_states_per_eV_per_atom_in_ranges_from_the_fermi_level": {"−1.5 to 0 eV": 0.23, "−0.3 to 0 eV": 0.25, "0 to 0.3 eV": 0.29, "0 to 1.5 eV": 0.28}, "shares_at_the_fermi_level_percent": {"Pt 5d": 20, "Au 5d": 8, "Zn 3d": 1, "the rest": 71}, "states_at_the_fermi_level_per_eV_per_atom_of_its_element": {"Pt 5d": 0.21, "Au 5d": 0.08, "Zn 3d": 0.006}}, "structure": {"cell": {"a": 2.884, "b": 3.651, "c": 5.646}, "sites": [["Pt", "1a", 0, 0, 0], ["Au", "1c", 0, 0, 0.5], ["Zn", "2t", 0.5, 0.5, 0.2371]], "relaxed_in": "r²SCAN", "starting_structure": "a calculated one from the Alexandria database"}, "ground_state": {"method": "r²SCAN", "program": "our DFT code", "energy_above_hull_meV_per_atom": 19, "magnetic_order": "none"}, "notes_on_the_results": {"notes": ["Within 1.5 eV of the Fermi level the density of states, per eV and atom and averaged over about 0.1 eV, is highest (0.32) at +0.25 eV. Within 1.5 eV of the Fermi level it is lowest (0.21) at −1.05 eV.", "The rest of the states lies in shells that aren't named, such as most elements' outer s, or in no orbital, as between the atoms. At the Fermi level it is so large that the named shells are a poor description. Most metals' empty p shells aren't projected on, so their neighbours' counts and shares take in part of that weight."]}, "run_times": {"this_property": ["Our DFT code, r²SCAN single point with density of states (4 atoms, 840 k-points, 4,968-point k-mesh for the density of states): 38 s on 4 vCPUs (AMD EPYC)."]}}